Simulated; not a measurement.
{"formula": "Sr3Cu2Si4", "space_group": "C2/m", "property": "electric field gradients and quadrupole couplings", "method": {"name": "r²SCAN", "program": "dft", "known_error": "In our tests on 74 crystals, 83 quadrupole couplings of various elements lay typically 10% from the measured ones, and within 25% four times in five, though small ones can be far off."}, "notes": ["The gradients are for atoms at rest. Vzz is the tensor's principal value of largest size. A coupling is the size of eQVzz/h, for the isotope's tabulated quadrupole moment Q (Stone, IAEA, INDC(NDS)-0833, 2021). A site's number counts its element's sites in the structure's order."], "caution": "Some of these results are doubtful; see the notes after them.", "structure": {"cell": {"a": 11.802, "b": 4.043, "c": 8.561, "beta": 94.62}, "sites": [["Sr", "2a", 0, 0, 0], ["Sr", "4i", 0.3347, 0, 0.3358], ["Cu", "4i", 0.3902, 0, 0.7209], ["Si", "4i", 0.0546, 0, 0.3888], ["Si", "4i", 0.2811, 0, 0.9368]], "relaxed_in": "r²SCAN", "starting_structure": "a calculated one from the Alexandria database"}, "values": {"sites": {"Sr1": {"Vzz_1e21_V_per_m2": -2.18, "asymmetry": 0.72, "isotope": "87Sr", "quadrupole_coupling_size_MHz": 16.1, "highest_NQR_line_MHz": 2.56}, "Sr2": {"Vzz_1e21_V_per_m2": -2.52, "asymmetry": 0.14, "isotope": "87Sr", "quadrupole_coupling_size_MHz": 18.6, "highest_NQR_line_MHz": 3.09}, "Cu": {"Vzz_1e21_V_per_m2": 5.57, "asymmetry": 0.36, "Vzz_axis": "at 89° to its shortest bond (to Si)", "isotope": "63Cu", "quadrupole_coupling_size_MHz": 29.6, "highest_NQR_line_MHz": 15.1}, "Si1": {"Vzz_1e21_V_per_m2": -1.32, "asymmetry": 0.45}, "Si2": {"Vzz_1e21_V_per_m2": 2.37, "asymmetry": 0.36}}}, "ground_state": {"method": "r²SCAN", "program": "dft", "energy_above_hull_meV_per_atom": 17, "magnetic_order": "none"}, "notes_on_the_results": {"notes": ["By Löwdin's projections, Cu's d orbitals hold 9.70 electrons, and dxy + dx²−y² − (dxz + dyz)/2 − dz² is −0.05, with z along the axis of Vzz. These counts move charge from anions to cations, so they compare only between sites with like neighbours, and to about 0.03 electron. A positive imbalance makes Vzz more positive, but uneven p orbitals, which aren't counted, often outweigh it.", "At Sr1, Sr2, Si1 and Si2, a coarser mesh of k-points may change the gradient by up to a quarter, or by 0.04 × 10²¹ V/m² where it is small."]}, "run_times": {"this_property": ["r²SCAN single point with electric field gradients, 2 runs (9 atoms): 16 s (960 k-points) and 21 s (1,920 k-points) on 16 vCPUs (AMD EPYC).", "r²SCAN single point (9 atoms, 432 k-points): 11 s on 16 vCPUs (AMD EPYC).", "Together these used 13 vCPU-minutes."]}}